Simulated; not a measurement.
{"formula": "MgRhCuAu", "space_group": "Pmmm", "property": "orbital make-up of the electronic states", "method": {"name": "r²SCAN, with Löwdin's projections of the states", "program": "our DFT code", "known_error": "In our tests on 61 crystals, our DFT code and VASP agreed within 0.05 eV on a centre and 1 point on a share nine times in ten, but another choice of orbitals often changes a share by 10 to 60% of itself, and typically moves a centre by 0.1 eV, or by 0.3 for an early metal's d and 0.7 for a metal's p."}, "notes": ["Our DFT code projects the states on free atoms' orbitals, made orthogonal by Löwdin's method, and our own script averages over energy, so counts and shares are approximate.", "A shell's centre is the mean energy of the middle 80% of its filled states, over all its element's atoms, and its marks are the means around their 10% and 90% points. Its count includes its share of the bonds, so a formally empty shell has one too.", "Energies are from the Fermi level, and states are counted down to −12 eV. A shell may have gaps between its marks, so its centre is a mean and needn't be a level. Weight in a distant band can pull a mark far out, and the centre too.", "Densities of states are of both spins, and are converged to about 5%, except beside narrow peaks and in dips. Those at the Fermi level are averaged over about 0.1 eV, so beside a steep edge they take in its tail.", "The rest of the states lies in shells that aren't named, such as most elements' outer s, or in no orbital, as between the atoms. Most metals' empty p shells aren't projected on, so their neighbours' counts and shares take in part of that weight.", "These states are calculated without spin–orbit coupling, which would split Au 5d."], "values": {"filled_shells": {"Rh 4d": {"electrons_per_atom": 8.8, "centre_eV": -1.76, "lower_mark_eV": -4.3, "upper_mark_eV": -0.5}, "Cu 3d": {"electrons_per_atom": 9.8, "centre_eV": -2.33, "lower_mark_eV": -3.8, "upper_mark_eV": -1.1}, "Au 5d": {"electrons_per_atom": 9.7, "centre_eV": -4.91, "lower_mark_eV": -5.8, "upper_mark_eV": -2.5}}, "states_at_the_fermi_level_per_eV_per_atom": 0.57, "mean_states_per_eV_per_atom_in_ranges_from_the_fermi_level": {"−1.5 to 0 eV": 1.28, "−0.3 to 0 eV": 0.67, "0 to 0.3 eV": 0.41, "0 to 1.5 eV": 0.24}, "shares_at_the_fermi_level_percent": {"Rh 4d": 56, "Cu 3d": 10, "Au 5d": 5, "the rest": 28}, "states_at_the_fermi_level_per_eV_per_atom_of_its_element": {"Rh 4d": 1.28, "Cu 3d": 0.24, "Au 5d": 0.12}}, "structure": {"cell": {"a": 3.619, "b": 3.957, "c": 4.072}, "sites": [["Mg", "1a", 0, 0, 0], ["Rh", "1f", 0.5, 0.5, 0], ["Cu", "1g", 0, 0.5, 0.5], ["Au", "1d", 0.5, 0, 0.5]], "relaxed_in": "r²SCAN", "starting_structure": "a calculated one from the Alexandria database"}, "ground_state": {"method": "r²SCAN", "program": "our DFT code", "energy_above_hull_meV_per_atom": 15, "magnetic_order": "none"}, "notes_on_the_results": {"notes": ["Within 1.5 eV of the Fermi level the density of states, per eV and atom and averaged over about 0.1 eV, is highest (2.26) at −1.35 eV. It stays above half of that from −1.68 to −0.73 eV, which reaches beyond those 1.5 eV. Within 1.5 eV of the Fermi level it is lowest (0.18) at +1.15 eV."]}, "run_times": {"this_property": ["Our DFT code, r²SCAN single point with density of states (4 atoms, 810 k-points, 4,896-point k-mesh for the density of states): 35 s on 4 vCPUs (AMD EPYC)."]}}